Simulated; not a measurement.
{"formula": "Ti9O2N4", "space_group": "P-3c1", "property": "surface energy and work function", "of": {"face": "(1 1 -2 3)", "termination": "half a plane of O2N4, with 9 Ti at 0.91 Å beneath it as cut"}, "method": {"name": "r²SCAN on a slab", "program": "dft", "known_error": "In our r²SCAN tests, work functions were 0.2 eV too low on average and up to 0.7 (37 faces of 16 crystals), and five elements' mean surface energies within 21% of measurement; compounds' are untested."}, "notes": ["The surface stress is rough: in our test on one face of a metal, it went from 0.8 to 1.9 N/m with the mesh and the thickness.", "The cut leaves half of one plane on each side, and a face that ends in a whole plane can have very different values.", "The slab is bare and stoichiometric. A learned potential (PET-OMat) chose its cut and starting positions, from which r²SCAN relaxed it. A reconstruction may have been missed, and no other thickness was tried."], "values": {"surface_energy_J_per_m2": 2.07, "work_function_eV": 3.86, "tensile_surface_stress_averaged_over_directions_N_per_m": 1.1, "outer_atoms_move_out_from_slab_middle_A": {"N": {"least": -0.34, "greatest": -0.23}, "O": -0.17}}, "structure": {"cell": {"a": 5.17, "c": 14.412}, "sites": [["Ti", "6f", 0.3314, 0, 0.25], ["Ti", "12g", 0.0089, 0.3448, 0.5825], ["O", "4c", 0, 0, 0.1615], ["N", "4d", "1/3", "2/3", 0.1736], ["N", "4d", "1/3", "2/3", 0.4935]], "relaxed_in": "r²SCAN", "starting_structure": "a calculated one from the Alexandria database", "slab": {"atoms": 150, "thickness_A": 11.4, "surface_cell": {"a": 8.95, "b": 16.97, "gamma": 74.7}}}, "ground_state": {"method": "r²SCAN", "program": "dft", "energy_above_hull_meV_per_atom": 42, "magnetic_order": "none"}, "notes_on_the_results": {"notes": ["The cut breaks 43.0 Ti–Ti (2.89 to 3.05 Å), 13.6 Ti–N (2.05 to 2.13 Å) and 6.8 Ti–O (2.10 to 2.14 Å) bonds per nm², for the two new faces together.", "Another cut of this face gives 2.06 J/m².", "Another cut of this face gives 2.1 J/m²."]}, "run_times": {"this_property": ["The learned potential PET-OMat, first guess at the structure, which DFT may not use (30 atoms): 10 s on 4 vCPUs (Intel Xeon).", "The learned potential PET-OMat, screening and relaxations of candidate slabs, 4 runs: from 50 s (at most 112 atoms, 1 face) to 3.4 min (at most 200 atoms, 8 faces) on 16 vCPUs, summing to 8.7 min.", "r²SCAN relaxation in a fixed cell, 2 runs (150 atoms, 15 k-points, cell with vacuum): 13 s (8 steps) and 15 s (10 steps) on one H100 GPU.", "r²SCAN single point, 2 runs: 5.2 min (30 atoms, 812 k-points) and 6.6 min (150 atoms, 28 k-points, cell with vacuum) on 16 vCPUs.", "r²SCAN single point (150 atoms, 28 k-points, cell with vacuum): 10 s on one H100 GPU.", "r²SCAN relaxation in a fixed cell, 5 runs (cell with vacuum): from 21 s (30 atoms, 49 k-points, 7 steps) to 6.3 min (150 atoms, 15 k-points, 7 steps) on 16 vCPUs, summing to 18 min.", "r²SCAN single point, 7 runs: from 21 s (30 atoms, 605 k-points) to 3.9 min (90 atoms, 44 k-points, cell with vacuum) on 16 vCPUs, summing to 16 min.", "r²SCAN single point (30 atoms, 660 k-points): 6 s on one H100 GPU.", "Together these used 15 vCPU-hours and 44 s of an H100.", "These runs were for 7 cuts of its faces together."]}}